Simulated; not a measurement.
{"formula": "LuGa(BO3)2", "space_group": "R-3", "property": "refractive index and optical absorption", "method": {"name": "r²SCAN by independent particles, moved to HSE06's gap, without excitons, local fields, phonons or spin–orbit coupling", "program": "dft", "known_error": "In our tests on 54 crystals with direct gaps over 1.2 eV, it missed the refractive index measured below the gap by 3% on average, while Abbe numbers were about a quarter too high, and absorption near the edge was often only half the measured."}, "notes": ["r²SCAN puts lutetium's filled 4f level too high, so it may form the valence top here or mix into it, where a real crystal's doesn't.", "The onsets share the error of HSE06's gap. In our tests on 19 crystals other than halides to which it gave over 6 eV, HSE06 missed the measured gap, mostly an edge of absorption, by 0.65 eV on average, and was usually too narrow.", "The remaining notes are on the crystal's structure and ground state.", "The gap in r²SCAN is typically 20 to 30% too narrow, by our tests."], "values": {"refractive_index_at_long_wavelengths": 1.79, "electronic_permittivity": 3.21, "refractive_index_at_589_nm": 1.81, "refractive_index_at_589_nm_by_polarisation": {"across c": 1.83, "along c": 1.77}, "birefringence_at_long_wavelengths": 0.061, "birefringence_at_589_nm": 0.064, "abbe_number": 67, "onset_of_direct_absorption_at_1_per_μm_eV": 7.1, "onset_above_band_gap_eV": 0.22, "onset_of_direct_absorption_at_10_per_μm_eV": 7.68, "direct_absorption_at_589_nm_per_μm": 0, "efficiency_of_an_ideal_solar_cell_0.5_μm_thick_by_direct_absorption_percent": 0.0}, "structure": {"cell": {"a": 4.729, "c": 15.267}, "sites": [["Lu", "3a", 0, 0, 0], ["Ga", "3b", 0, 0, 0.5], ["B", "6c", 0, 0, 0.2407], ["O", "18f", 0.0256, 0.303, 0.2436]], "relaxed_in": "r²SCAN", "starting_structure": "a calculated one, made by putting other elements into a structure from the Materials Project or the Crystallography Open Database and relaxing it with the learned potential PET-OMat"}, "ground_state": {"method": "r²SCAN", "program": "dft", "energy_above_hull_meV_per_atom": 4, "magnetic_order": "none"}, "notes_on_the_results": {"notes": ["Every transition is moved up by 1.20 eV, which makes the least direct gap 7.07 eV, as in HSE06. The band gap in HSE06 is 6.88 eV, and without phonons nothing is absorbed between the two.", "The transition across r²SCAN's least direct gap, at Γ, is allowed: its Kane energy 2|p|²/m is 2.97 eV, as a mean over polarisations (4.5 across c and 0.00 along c). That is summed over the 2 transitions within about 0.03 eV of the lowest.", "Some polarisation reaches 1 per μm at 7.09 eV, and at 7.67 eV all of them do, a spread of 0.59 eV. By axis, it is first reached at 7.09 eV across c and 7.67 eV along c.", "Up to 14 eV, the mean ε₂, smoothed by 0.1 eV, has peaks of 4.4 at 9.9 eV, 3.4 at 11.5 eV and 3.7 at 13.3 eV."]}, "run_times": {"this_property": ["HSE06 single point (10 atoms, 4×4×4 k-mesh): 7 s on 16 vCPUs (AMD EPYC).", "r²SCAN single point with independent-particle optics (10 atoms, 196 k-points, 72 bands, k·p interpolation between the k-points): 34 s on 4 vCPUs (Intel Xeon).", "r²SCAN single point with independent-particle optics (10 atoms, 196 k-points, 1 k-point for the optics, 24 empty bands): 15 s on 4 vCPUs (Intel Xeon).", "Together these used 5.1 vCPU-minutes."]}}